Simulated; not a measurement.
{"formula": "SrPtIn4", "space_group": "Pmma", "property": "optical response and colour of a metal", "method": {"name": "r²SCAN", "program": "dft", "known_error": "In our tests on 21 metals, its reflectance near 633 nm missed the measured one by 4 percentage points in the median, but by 19 to 28 in copper, TiN and AuAl₂, and in an earlier test by 38 in VN."}, "notes": ["The spectrum is that of independent particles, without local fields or spin–orbit coupling. The free electrons' damping isn't calculated, but taken as 0.1 eV. The transitions between bands are smeared by 0.1 eV, and their lifetimes, which would smooth peaks and dips, are left out.", "A reflectance is a flat surface's at normal incidence, and the colour is that of its mirror reflection in daylight. They and ε are means over polarisations. The film is free-standing and has that mean ε, and the sunlight is AM1.5G. The sphere is far smaller than the wavelength, and a value for a range is a mean over photon energy.", "The lowest plasmon is taken as the first energy at which ε₁ rises through zero with an ε₂ under 2, or under 5 if that zero is sharp. The strongest peak of energy loss can lie far higher. Over 8 eV ε₁ often grazes zero, so the plasmon can be many eV wide, and another zero could have counted. Its energy hasn't been tested against measurement."], "structure": {"cell": {"a": 8.533, "b": 4.433, "c": 7.872}, "sites": [["Sr", "2e", 0.25, 0, 0.3958], ["Pt", "2e", 0.25, 0, 0.8002], ["In", "2a", 0, 0, 0], ["In", "2f", 0.25, 0.5, 0.0624], ["In", "4j", 0.0623, 0.5, 0.6951]], "relaxed_in": "r²SCAN", "starting_structure": "a calculated one from the Alexandria database"}, "values": {"unscreened_plasma_energy_of_free_electrons_eV": 3.84, "least_unscreened_plasma_energy_over_polarisations_eV": 3.64, "polarisation_of_plasmon_and_onset": "along b", "lowest_plasmon_eV": 11.92, "interband_onset_eV": null, "reflectance_percent": {"450 nm": 66, "550 nm": 67, "633 nm": 67, "650 nm": 67}, "permittivity_at_633_nm": {"ε1": -11, "ε2": 30}, "interband_ε2": {"0.5 eV": 31, "0.75 eV": 29, "1 eV": 39, "1.25 eV": 45, "1.5 eV": 48, "2 eV": 29, "3 eV": 13, "5 eV": 5.0}, "plasmonic_quality_−ε1/ε2_at_633_nm": 0.36, "colour_CIELAB": {"L*": 85, "a*": 0, "b*": 0, "C*": 0}, "sunlight_absorbed_by_an_opaque_piece_percent": 35, "daylight_through_a_10_nm_film_percent": 16, "width_of_hyperbolic_range_eV": 0.0, "absorption_of_a_small_sphere_in_water_um2_per_um3": {"400 to 700 nm": 12, "700 to 1350 nm": 3.1}, "mean_interband_ε2_from_800_to_2500_nm": 38}, "ground_state": {"method": "r²SCAN", "program": "dft", "energy_above_hull_meV_per_atom": 59, "magnetic_order": "none"}, "notes_on_the_results": {"notes": ["The free electrons' plasma energy is 3.84 eV (3.6 along a, 4.1 along b and 3.8 along c). The plasmon is given for light polarised along b, where the crystal conducts best. That polarisation's ε₁ first rises through zero at 0.75 eV, but with an ε₂ of 29 that is too damped to count as a plasmon. The lowest zero that is sharp, or has little loss, is the plasmon at 11.92 eV.", "Up to 8 eV, the mean ε₂ of the transitions between bands has a local peak of 48 at 1.4 eV. For light polarised along b, the ε₂ of the transitions between bands is already over 1 at 0.3 eV, the lowest energy that is looked at, so no onset is given. A clear window, in which it stays under 1 just above the plasmon, is looked for only where the plasmon lies under 5 eV.", "At 633 nm, by axis, ε is −17 + 36i along a, 0.28 + 25i along b and −16 + 30i along c. Depending on the polarisation, it reflects 71% along a, 57% along b and 71% along c, a contrast of 14 points.", "The absorption of a small sphere of it in water has no strong, clear peak between 0.5 and 5 eV, but rises to 106 μm² per μm³ by 5 eV. The sphere's plasmon needs ε₁ near −3.5 and a small ε₂.", "From 1.52 eV to 1.82 eV, ε₁ is negative for one polarisation and positive for another, and that is the widest of several such stretches. But to count as hyperbolic it has to be larger in size than ε₂ in both, and no such range is 0.05 eV wide. Within that stretch it comes nearest at 1.58 eV, where ε is −3.2 + 52i along a, 4.7 + 33i along b and −7.8 + 55i along c.", "The remaining notes are on the crystal's structure and ground state.", "The crystal lies 59 meV per atom above another structure of this formula, one from the Materials Project in space group Cmcm."]}, "run_times": {"this_property": ["r²SCAN single point with independent-particle optics (12 atoms, 224 k-points, 112-point k-mesh for the optics, 185 bands, k·p interpolation between the k-points): 2.6 min on 4 vCPUs (Intel Xeon)."]}}